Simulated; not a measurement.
{"formula": "Ba4BiSbN", "space_group": "I4mm", "property": "plasma frequency and Fermi velocity", "method": {"name": "r²SCAN+rVV10", "program": "The DFT code and BoltzTraP2 26.3.1", "known_error": "In our tests on 28 metals, its plasma frequencies missed the measured ones by 13% in the median and were mostly too high, most of all in the magnets Fe and FeSn, at 1.7 and 2.6 times the measured."}, "notes": ["BoltzTraP2 interpolated the bands from 212 irreducible k-points. The sums over the Fermi surface are at 300 K, without spin–orbit coupling. The plasma frequency is Drude's, unscreened. All electrons are taken to have one mean free path λ, which isn't calculated. Correlations that make electrons heavier are left out.", "These are the figures of the magnetic order that is given, and can change much with that order.", "The remaining notes are on the crystal's structure and ground state.", "r²SCAN+rVV10 can give a metal moments that are too large, or that the real one lacks, and can choose the wrong order."], "caution": "The crystal's structure or ground state is in some doubt; see the notes after the results.", "values": {"plasma_frequency_eV": 2.27, "rms_fermi_velocity_1e5_m_per_s": 4.04, "resistivity_times_mean_free_path_1e-16_ohm_m2": 44.5, "lowest_plasma_frequency_eV": 0.7, "highest_plasma_frequency_eV": 2.73, "resistivity_times_mean_free_path_along_best_axis_1e-16_ohm_m2": 31.5, "resistivity_times_mean_free_path_along_worst_axis_1e-16_ohm_m2": 249, "spin_polarisation_of_current_percent": -68}, "structure": {"cell": {"a": 5.286, "c": 18.444}, "sites": [["Ba", "2a", 0, 0, 0], ["Ba", "2a", 0, 0, 0.3375], ["Ba", "4b", 0, 0.5, 0.1659], ["Bi", "2a", 0, 0, 0.8063], ["Sb", "2a", 0, 0, 0.5296], ["N", "2a", 0, 0, 0.165]], "relaxed_in": "r²SCAN+rVV10", "starting_structure": "a calculated one from the Open Quantum Materials Database"}, "ground_state": {"method": "r²SCAN+rVV10", "program": "dft", "energy_above_hull_meV_per_atom": 89, "magnetic_order": "ferromagnetic", "kind_of_order_is_decided_in_this_method": false}, "notes_on_the_results": {"notes": ["The plasma frequency is 2.73 eV in the ab plane and 0.70 along c, with a root mean square of 2.27.", "The resistivity times λ is 31.5 × 10⁻¹⁶ Ω m² in the ab plane and 249 along c, with a harmonic mean of 44.5.", "The mean plasma frequency is 0.91 eV for the majority spin and 2.08 eV for the minority spin, which add in squares. In these sums the two spins have 0.17 and 0.27 states per eV and atom, with root-mean-square velocities of 2.61 and 4.71 × 10⁵ m/s. With one relaxation time, the current's spin polarisation is 68%, in favour of the minority spin.", "The remaining notes are on the crystal's structure and ground state.", "The magnetic order is undecided, since the lowest states are too close to rank with confidence."]}, "run_times": {"this_property": ["r²SCAN+rVV10 single point with band energies, 5 runs (7 atoms, 392 k-points, spin-polarised): from 28 s (bands at 46 k-points) to 1.7 min (bands at 320 k-points) on 16 vCPUs (Intel Xeon), summing to 5.0 min.", "BoltzTraP2, band interpolation and Boltzmann transport, 3 runs (7 atoms, 12 bands): from 5 s (46 irreducible k-points) to 5 s (212 irreducible k-points) on 4 vCPUs (AMD EPYC), summing to 15 s.", "Together these used 80 vCPU-minutes."]}}